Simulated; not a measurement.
{"formula": "BaSO4", "space_group": "Cmcm", "property": "effective masses", "method": {"name": "r²SCAN without spin–orbit coupling or phonons, as the bare bands' conductivity masses, averaged over each edge's carriers at 300 K", "program": "The DFT code and BoltzTraP2 26.3.1", "known_error": "We have no test on bands as narrow as its holes', whose masses depend strongly on the functional, and whose real carriers often hop as small polarons, while in our tests the electrons' masses of 12 semiconductors were 8% off HSE06's."}, "notes": ["A carrier's mass is the harmonic mean over directions.", "The distance to the next band is the least at one k-point, among the states within 0.1 eV of the edge.", "Coordinates of k are in the reciprocal axes of the conventional cell.", "The remaining notes are on the crystal's structure and ground state.", "The gap in r²SCAN is typically 20 to 30% too narrow, by our tests."], "values": {"electron_mass_mₑ": 0.52, "electron_masses_by_direction_mₑ": {"along a": 0.49, "along c": 0.51, "along b": 0.57}, "electron_density_of_states_mass_mₑ": 0.51, "effective_density_of_conduction_states_at_300_K_per_cm3": 9.2e+18, "conduction_bottom_at": "Γ", "distance_to_the_next_conduction_band_eV": 1.36, "hole_mass_mₑ": 7.3, "hole_masses_by_direction_mₑ": {"along a": 5.4, "along b": 7.4, "along c": 11}, "hole_density_of_states_mass_mₑ": 13, "effective_density_of_valence_states_at_300_K_per_cm3": 1.1e+21, "valence_top_at": "zone-boundary point k = (1, 0, 0)", "distance_to_the_next_valence_band_eV": 0.0}, "structure": {"cell": {"a": 7.614, "b": 6.875, "c": 7.793}, "sites": [["Ba", "4c", 0, 0.1728, 0.25], ["S", "4c", 0, 0.6721, 0.25], ["O", "8f", 0, 0.2002, 0.5966], ["O", "8g", 0.1574, 0.5453, 0.25]], "relaxed_in": "r²SCAN", "starting_structure": "a calculated one from the Alexandria database"}, "ground_state": {"method": "r²SCAN", "program": "dft", "energy_above_hull_meV_per_atom": 46, "magnetic_order": "none"}, "notes_on_the_results": {"notes": ["The remaining notes are on the crystal's structure and ground state.", "The crystal lies 46 meV per atom above another structure of this formula, a measured one (COD 8107510) in space group Pnma."]}, "run_times": {"this_property": ["r²SCAN single point with band energies, 2 runs (12 atoms, 63 k-points): 13 s (bands at 1 k-point) and 21 s (bands at 55 k-points) on 4 vCPUs (Intel Xeon).", "r²SCAN single point with band energies, 4 runs (12 atoms, 63 k-points): from 6 s to 16 s (both of those: bands at 320 k-points) on 16 vCPUs, summing to 41 s.", "BoltzTraP2, band interpolation and Boltzmann transport (12 atoms, 7 bands, 483 irreducible k-points): 7 s on 4 vCPUs (AMD EPYC).", "Together these used 14 vCPU-minutes."]}}